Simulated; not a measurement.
{"formula": "Au2(SeO3)2(SeO4)", "space_group": "Cmc2_1", "property": "point defect", "of": {"defect": "C on O's site", "site": ["O", "8b", 0.0793, 0.0362, 0.1783]}, "method": {"name": "r²SCAN+rVV10 supercell at one k-point, searched from several starting structures in PBEsol, corrected for its size, and set against HSE06's band edges", "program": "VASP 6.6.1, with our DFT code for the band edges and the permittivity, and pydefect 0.10.1 for the correction", "known_error": "Twenty-four acceptors' levels were 0.26 eV from measured ones on average, and mostly too deep; formation energies were 0.5 eV off for Schottky and Frenkel pairs, nearly all in halides, and a like calculation of neutral oxygen vacancies was 0.8 eV off."}, "notes": ["The band edges are HSE06's, by our DFT code, 2.7 eV apart. Aligned by the mean electrostatic potential, HSE06's valence-band top lies 0.86 eV below r²SCAN+rVV10's, and its conduction-band bottom 0.47 eV above r²SCAN+rVV10's, whose gap is 1.34 eV with the supercell's settings. These values leave out spin–orbit coupling, which widens the ground state's gap by 0.08 eV. Unless it is said below, a deep level stays put while those edges move, so its depth changes by that edge's shift.", "Only the nearest neighbours are listed, so longer bonds may be left out.", "The remaining notes are on the crystal's structure and ground state.", "In our tests on compounds of Rh, Ir, Pd, Pt or Au with oxygen or a halogen, the gap in r²SCAN+rVV10 was typically 30 to 50% narrower than HSE06's, which may itself be too wide."], "caution": "Some of these results are doubtful; see the notes after them.", "structure": {"cell": {"a": 16.738, "b": 6.293, "c": 8.269}, "sites": [["Au", "8b", 0.1597, 0.0324, 0], ["Se", "4a", 0, 0.1351, 0.6558], ["Se", "8b", 0.1605, 0.4587, 0.3785], ["O", "4a", 0, 0.2349, 0.476], ["O", "4a", 0, 0.2897, 0.8111], ["O", "8b", 0.0793, 0.0362, 0.1783], ["O", "8b", 0.1533, 0.3461, 0.0219], ["O", "8b", 0.1698, 0.2776, 0.535], ["O", "8b", 0.2402, 0.0287, 0.8212]], "relaxed_in": "r²SCAN+rVV10", "starting_structure": "a measured one from the Crystallography Open Database"}, "values": {"stable_charges": null, "transition_levels": null, "formation_energy_with_fermi_level_at_valence_band_top_eV": null, "formation_energy_with_fermi_level_in_mid_gap_eV": null}, "ground_state": {"method": "r²SCAN+rVV10", "program": "our DFT code", "energy_above_hull_meV_per_atom": 8, "magnetic_order": "none"}, "notes_on_the_results": {"notes": ["Charges from +4 to −2 were calculated, in a supercell of 90 atoms whose images lie 10.4 Å apart. There, at one mean-value k-point, away from Γ, VASP relaxed 26 defect structures with PBEsol, and then, with r²SCAN+rVV10, the best at each charge that the defect held. A relaxation stops, often at its first step in the second functional, once it is predicted to gain under 4 meV more in the first or 8 meV in the second, and that gain is counted. One that runs out of steps may have up to 50 meV left. The size correction (after Kumagai and Oba) uses a static permittivity of 4.3 to 8.4 by axis. Of three sites it is on the one that is lowest at a charge of −2, by 0.83 and 2.80 eV in PBEsol. Its other charges were started only there, and on another site its levels may differ. Of the six sites that O has, only three were calculated.", "The defect's levels aren't settled, since at a charge of +4 and +3 the whole cell rearranged. Started from the same rearrangement, the perfect supercell gains nothing that matters in PBEsol, so the rearrangement is the defect's own, and reaches too far for this cell.", "The study goes on without counting those runs of the defect, so none of the numbers below is settled. That leaves no calculated state at a charge of +4 and +3, though one there may be stable. It may lie far lower, so any formation energy below may be far too high, and any charge beyond those that were calculated is a guess. As the Fermi level rises through the gap, the defect's charge goes from +1 to 0. (+1/0) lies 0.96 eV above the valence-band top and 1.71 eV below the conduction-band bottom.", "At a charge of 0, it has 1 O at 1.13 Å and 1 Au at 1.86 Å, where O had 1 Se at 1.72 Å and 1 Au at 2.00 Å (of which 1 Se is now 3.18 Å away), and lies 1.9 Å off the site, and one O atom has moved 2.4 Å off its site. At a charge of +1, with one unpaired electron and 63% of the atoms' spin on one Au and one O, it has 1 O at 1.13 Å and 1 Au at 1.92 Å, where O had 1 Se at 1.72 Å and 1 Au at 2.00 Å (of which 1 Se is now 3.11 Å away), and lies 1.7 Å off the site, and one O atom has moved 2.1 Å off its site.", "Formation energy, not settled: 5.06 eV with the Fermi level in mid-gap (4.11 eV at the valence-band top and 5.06 eV at the conduction-band bottom), with chemical potentials, counted from the elements at 0 K, of −4.15 eV for C and 0.00 eV for O, in equilibrium with solid CO₂ from the Materials Project. By these energies the crystal can't form from O₂ at 1000 K and 1 bar (−1.10 eV for O), so, of the growths that its competing phases allow, the one that needs the least of that gas is taken, whether or not it is the best. These energies put the crystal 4 meV per atom above its competing phases of other formulas, which is within the functional's error, so it is taken as level with them, which narrows the chemical potentials' range or fixes them.", "At a charge of +1 the defect can capture an electron from the conduction-band bottom, which frees 1.71 eV. Its luminescence isn't settled, since its levels aren't, so these numbers are only for information. The atoms then move, by 7.7 amu^½ Å in mass-weighted distance, and give 0.63 eV to phonons, so the emission peaks at 1.08 eV. Of that relaxation, 0.12 eV is the correction for the cell's size, mostly for the ions' polarisation beyond it. The motion and its forces are only those within the cell. By the forces that set off that motion, the phonons' mean energy is 66 meV, and so the Huang–Rhys factor is 9.6. That makes the band 0.48 eV wide at half its height in the cold, and 0.52 eV at 300 K. The two states' parabolas cross 0.46 eV up, which is the classical barrier to capture without light. Any error in HSE06's gap passes into these energies.", "At a charge of +4 and +3 at least one starting structure didn't settle, or rearranged the whole cell, and is left out.", "These further numbers aren't settled. States at a charge of +4 and +3 aren't counted, since the whole cell rearranged. If they are counted, then by r²SCAN+rVV10's own states, at +4, +3, +2, +1, 0, −1 and −2, the uncounted state at a charge of +4 misses being stable by 0.23 eV, and the uncounted state at a charge of +3 misses being stable by 0.52 eV."]}, "run_times": {"this_property": ["Our DFT code, r²SCAN single point (30 atoms, 24 k-points): 29 s on 4 vCPUs (AMD EPYC).", "Our DFT code, r²SCAN single point (30 atoms, 96 k-points): 18 s on 16 vCPUs (AMD EPYC).", "Our DFT code, r²SCAN single point with band energies (30 atoms, 24 k-points, bands at 49 k-points): 26 s on 16 vCPUs (AMD EPYC).", "Our DFT code, r²SCAN single point with band energies, 2 runs (30 atoms): 30 s (24 k-points, bands at 8 k-points) and 31 s (48 k-points, bands at 4 k-points) on 4 vCPUs.", "Our DFT code, HSE06 single point (30 atoms, 48 k-points): 2.3 min on 32 vCPUs (AMD EPYC).", "Our DFT code, r²SCAN DFPT Γ-point phonons, permittivity and Born charges with their ground state (30 atoms, 48 k-points, further k-points of its own for the field's response): 12 s on one H100 GPU.", "pydefect, finite-size charge corrections, 29 runs: 2 to 5 s each on 4 vCPUs, summing to 74 s.", "Its runs, timed or not, include those on the perfect crystal, and any on an element, but not those behind its hull of competing phases."]}}